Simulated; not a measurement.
{"formula": "Ca2NbN3", "space_group": "C2/c", "property": "point defect", "of": {"defect": "Ca vacancy"}, "method": {"name": "HSE06 supercell at one k-point, with the atoms held where r²SCAN left them after a search in PBEsol, and corrected for its size", "program": "VASP 6.6.1, with our DFT code for the band gap and the permittivities, and pydefect 0.10.1 for the correction"}, "notes": ["Charges from +4 to −2 were calculated, in a supercell of 72 atoms whose images lie 10.3 Å apart. There, at one mean-value k-point, away from Γ, VASP relaxed 52 defect structures with PBEsol, and then, with r²SCAN, the best at each charge that the defect held. A relaxation stops, often at its first step in the second functional, once it is predicted to gain under 4 meV more in the first or 8 meV in the second, and that gain is counted. One that runs out of steps may have up to 50 meV left. The size correction (after Kumagai and Oba) uses a static permittivity taken as 12 to over 200 by axis. In our DFT code's perturbation theory with r²SCAN a polar vibration is too near zero in frequency to fix the permittivity, and that vibration is taken as real and very soft.", "VASP then ran HSE06 on six of the defect's structures and on the perfect cell, with the atoms held. Those are the states that were stable in r²SCAN or might become so, and the hybrid hasn't tested any other charge. The valence-band top is the perfect cell's highest level, moved by r²SCAN's step from its k-point to the true top, and the gap of 2.0 eV is HSE06's by our DFT code.", "At a charge of 0 or above, the vacancy's holes can bond the anions around it in many ways. So further starting structures brought those anions together, or moved one towards the empty site. The most promising new structures, if any, were also relaxed in r²SCAN, and count where it finds them clearly lower. A still lower one isn't ruled out.", "Only the nearest neighbours are listed, so longer bonds may be left out.", "The remaining notes are on the crystal's structure and ground state.", "The gap in r²SCAN is typically 20 to 30% too narrow, by our tests."], "caution": "Some of these results are doubtful; see the notes after them.", "values": {"host_band_gap_eV": 2.05, "stable_charges": null, "transition_levels": [{"charges": "+4/+1", "above_valence_band_eV": null, "below_conduction_band_eV": null}, {"charges": "+1/-2", "above_valence_band_eV": null, "below_conduction_band_eV": null}]}, "structure": {"cell": {"a": 10.343, "b": 6.724, "c": 5.949, "beta": 116.94}, "sites": [["Ca", "8f", 0.1672, 0.0837, 0.0798], ["Nb", "4e", 0, 0.4195, 0.25], ["N", "4e", 0, 0.1332, 0.25], ["N", "8f", 0.1416, 0.4385, 0.0617]], "relaxed_in": "r²SCAN", "starting_structure": "a guess, made by putting other elements into another crystal's structure, and relaxing or resizing it with learned potentials"}, "ground_state": {"method": "r²SCAN", "program": "our DFT code", "energy_above_hull_meV_per_atom": 17, "magnetic_order": "none"}, "notes_on_the_results": {"notes": ["The study in r²SCAN has these doubts. The closed shell at a charge of +2 came out unstable beside a stable open one, from whose structure it wasn't started. So a lower form or spin of it may have been missed, and its energy and levels aren't settled. The closed shell at a charge of 0 came out unstable beside a stable open one, from whose structure it wasn't started. So a lower form or spin of it may have been missed, and its energy and levels aren't settled. A charge of +3 may be stable too, since there is only a bound on its energy. The hybrid ran only on its structures, so a level beside a charge of +2 and 0 isn't settled here either.", "As the Fermi level rises through the gap, the defect's charge seems to go from +4 to +1, then −2. (+4/+1) isn't settled: at a charge of +3, its electron might trap itself in so polar a crystal, and no distortion that would trap it was calculated. Whatever that state's energy, the charges +4 and +2 cross 0.52 eV above the valence-band top and 1.53 eV below the conduction-band bottom. The charge of +1 may not be stable at all, since the state at a charge of +3 may lie lower. (+1/−2) isn't settled, and came out 0.45 eV above the valence-band top and 1.60 eV below the conduction-band bottom. It takes more than one electron at once (negative U), and there the charge 0 lies 0.38 eV higher and −1 lies 0.42 eV higher.", "Counting from the valence-band top, the study from r²SCAN's energies, in the same gap, has (+4/+1) unsettled at 0.27 eV; (+1/−2) at 0.32 eV. Not all of that study's levels are settled.", "At a charge of −2, its 5 nearest N (at first 2.36 to 2.48 Å away) move by 0.1 to 0.3 Å outwards. At a charge of +1, with one unpaired electron and 79% of the atoms' spin on two N, one N atom nearby moves 1.4 Å towards the site, and then has 1 N at 1.36 Å. At a charge of +4, one N atom nearby moves 2.0 Å towards the site, and then has 2 N at 1.30 to 1.35 Å.", "At a charge of +4, HSE06 leaves a force of 1.7 eV/Å, net of any in the perfect cell, on an atom, so that state might gain up to some tenths of an eV by relaxing.", "These further numbers aren't settled. By HSE06's own states, at +4, +2, +1, 0, −1 and −2, (+4/+1) lies 0.37 eV above the valence-band top.", "The remaining notes are on the crystal's structure and ground state.", "The crystal lies 17 meV per atom above another structure of this formula, one from our own calculations in space group Cc."], "on_the_method": {"known_error": "This sort of defect wasn't checked systematically, but donors' levels deeper than 0.1 eV were 0.3 eV from measured ones on average, and anion vacancies' 0.5 eV."}}, "run_times": {"this_property": ["Our DFT code, r²SCAN single point (12 atoms, 48 k-points): 7 s on 4 vCPUs (Intel Xeon).", "Our DFT code, HSE06 single point with band energies (12 atoms, 80 k-points, bands at 1 k-point): 48 s on 16 vCPUs (Intel Xeon).", "Our DFT code, r²SCAN single point with band energies (12 atoms, 105 k-points, bands at 4 k-points): 13 s on 4 vCPUs (Intel Xeon).", "Our DFT code, r²SCAN DFPT Γ-point phonons, permittivity and Born charges with their ground state (12 atoms, 80 k-points, further k-points of its own for the field's response): 27 s on 16 vCPUs (AMD EPYC).", "Our DFT code, r²SCAN DFPT Γ-point phonons with their ground state (12 atoms, 7×7×7 k-mesh): 53 s on 16 vCPUs (AMD EPYC).", "pydefect, finite-size charge corrections, 61 runs: 2 to 16 s each on 4 vCPUs, summing to 4.8 min.", "Its runs, timed or not, include those on the perfect crystal, and the semilocal search for the defect's structures."]}}